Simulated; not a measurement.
{"formula": "Li2PmNpO6", "space_group": "R-3", "property": "refractive index and optical absorption", "method": {"name": "r²SCAN by independent particles, moved to HSE06's gap, without excitons, local fields, phonons or spin–orbit coupling", "program": "our DFT code", "known_error": "We have no test with 4f electrons held in the core, and in our tests on 54 other crystals with direct gaps over 1.2 eV, it missed the refractive index measured below the gap by 3% on average."}, "notes": ["The onsets share the error of HSE06's gap. In our three tests on gaps that end in an empty f level, HSE06 without spin–orbit coupling lay 0 to 1.1 eV above the measured optical gap.", "Coordinates of k are in the reciprocal axes of the conventional cell.", "The remaining notes are on the crystal's structure and ground state.", "Pm is calculated as trivalent, with its 4f electrons held in the core, so their moment and levels are left out. Its PAW file is pslibrary's, regenerated with an added f projector that was set by agreement with VASP.", "Where empty 5f levels set the gap, that in r²SCAN can be far narrower than a hybrid functional's, and we haven't tested it against measurement.", "With spin–orbit coupling a gap in r²SCAN is usually too narrow, so it needn't be nearer the real one than the gap without.", "The ground state's values with spin–orbit coupling are our DFT code's without it, plus the changes that VASP finds in r²SCAN, since our DFT code can't add it with our PAW files that hold 4f electrons in the core."], "caution": "Some of these results are doubtful; see the notes after them.", "values": {"refractive_index_at_long_wavelengths": 2.07, "electronic_permittivity": 4.27, "refractive_index_at_589_nm": 2.14, "refractive_index_at_589_nm_by_polarisation": {"across c": 2.15, "along c": 2.13}, "birefringence_at_long_wavelengths": 0.01, "birefringence_at_589_nm": 0.019, "abbe_number": 18, "onset_of_direct_absorption_at_1_per_μm_eV": 3.21, "onset_above_band_gap_eV": 0.04, "onset_of_direct_absorption_at_10_per_μm_eV": 4.19, "direct_absorption_at_589_nm_per_μm": 0, "efficiency_of_an_ideal_solar_cell_0.5_μm_thick_by_direct_absorption_percent": 2.3}, "structure": {"cell": {"a": 5.326, "c": 15.973}, "sites": [["Li", "6c", 0, 0, 0.2], ["Pm", "3a", 0, 0, 0], ["Np", "3b", 0, 0, 0.5], ["O", "18f", 0.0133, 0.3591, 0.2366]], "relaxed_in": "r²SCAN", "starting_structure": "a calculated one from the Alexandria database"}, "ground_state": {"method": "r²SCAN", "program": "our DFT code", "energy_above_hull_meV_per_atom": 60, "magnetic_order_without_4f_moments": "none"}, "notes_on_the_results": {"notes": ["Every transition is moved up by 1.76 eV, which makes the least direct gap 3.18 eV, as in HSE06. That is also its band gap.", "The transition across r²SCAN's least direct gap, at the zone-boundary point k = (0, 0.5, 1), is forbidden or nearly so: its Kane energy 2|p|²/m is under 0.01 eV. No transition at that point up to 3.0 eV higher has a mean Kane energy of 1 eV.", "The polarisations' onsets lie close together: their spread, from where one reaches 1 per μm to where all do, is 0.03 eV.", "Up to 10 eV, the mean ε₂, smoothed by 0.1 eV, has 5 peaks, of which the lowest in energy and the most prominent are 0.31 at 3.3 eV, 6.0 at 4.8 eV, 6.7 at 7.5 eV and 5.1 at 9.1 eV.", "Sunlight (AM1.5G) offers 1.1 mA/cm² above the band gap of 3.18 eV, of which a film 500 nm thick on a mirror, with no reflection at its front, absorbs 0.9. With only the radiative loss of a perfect absorber with that gap, a film's efficiency would be 2.3%. That is as uncertain as the absorption near the edge.", "The shift exceeds the gap that it corrects, so the strength of the absorption near the edge is uncertain. With an empty 5f shell, the real absorption can begin far under HSE06's gap. UO₃'s begins about 1 eV under it (Wei et al., Chem. Sci. 16, 6744, 2025), and uranyl salts absorb from 2.5 eV (Skrodzki et al., Sci. Rep. 8, 11629, 2018), though our HSE06 gives UO₂F₂ a gap of 5.0 eV. If p, d or f levels of Np form a band edge, spin–orbit coupling mixes them, which can brighten a weak or forbidden transition, though not one that parity forbids. The 4f electrons of Pm are held in the core, so every transition from or to them is missing, and the real crystal can absorb light below these onsets. r²SCAN misplaces the f levels of Np, so the transitions from or to them are unreliable.", "Spin–orbit coupling, which is left out, narrows the least direct gap by an estimated 0.33 eV, and may move the onsets by as much. A solar cell's efficiency could be far from this one.", "The remaining notes are on the crystal's structure and ground state.", "The ground state's band edges weren't searched for again with spin–orbit coupling, so its gap with that may be too wide."]}, "run_times": {"this_property": ["Our DFT code, HSE06 single point with band energies (10 atoms, 100 k-points, bands at 5 k-points): 59 s on 16 vCPUs (Intel Xeon).", "Our DFT code, r²SCAN single point with independent-particle optics, 2 runs (10 atoms, 162 k-points): 14 s (1 k-point for the optics, 31 empty bands) and 11 min (47 empty bands, k·p interpolation between the k-points) on 4 vCPUs (Intel Xeon).", "Together these used 61 vCPU-minutes."]}}